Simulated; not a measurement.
{"series": "A free film of polar orthorhombic (Pca2₁) Hf0.5Zr0.5O2 with (001) faces, 4 layers of cations thick, at its crystal's own lattice, with both faces ended alike", "what_changes": "the ending", "about": "These values are gathered from the members' own records, and the series may have further members that aren't given here. A pair of members is compared in the methods that have both. The methods disagree on it if two put it in opposite orders, each by more than any stated margin, and it's otherwise too close to tell if one is within that margin. Signs are counted likewise. A percentage is null where the mean size is within the margin. Agreement between methods doesn't show that they're right.", "quantities": [{"quantity": "the film's gap, in eV", "methods_and_checks": [{"for": ["bare"], "about": "Single points, in VASP unless another code is named, on r²SCAN+rVV10 structures that the learned potential PET-MAD searched, at 0 K with static nuclei. One-shot HSE06 is HSE06's energy and levels on r²SCAN+rVV10's orbitals, without self-consistency. The crystals' ionisation energies in HSE06, one-shot or self-consistent, against 9 from photoemission on oxides and GaN: 7% off on average (our mark is 10%), and 3 are too large in size; the changes between them are 71% off (mark 50%), and 24 of 27 go the right way. This missed our marks. A search with twice the effort, from another seed, found a lower form, by over 0.02 J/m², in 0 of 40 bare films that keep their phase. The largest gain was 0.00 J/m², or 0% of their mean surface energy. The records give the forms so found, but a film with no such start may have missed as much. One-shot gaps are wider than self-consistent ones by 10% in TiO2, 32% in CeO2, and within 5% of them in our other compounds that had both."}, {"for": ["2 × (H2O taken up) on each face"], "about": "Single points, in VASP unless another code is named, on r²SCAN+rVV10 structures that the learned potential PET-MAD searched, at 0 K with static nuclei. One-shot HSE06 is HSE06's energy and levels on r²SCAN+rVV10's orbitals, without self-consistency. The crystals' ionisation energies in HSE06, one-shot or self-consistent, against 9 from photoemission on oxides and GaN: 7% off on average (our mark is 10%), and 3 are too large in size; the changes between them are 71% off (mark 50%), and 24 of 27 go the right way. This missed our marks. A search with twice the effort, from another seed, found a lower form, by over 0.02 J/m², in 3 of 34 films with an ending or moved ions that keep their phase. The largest gain was 0.09 J/m², or 8% of their mean surface energy. The records give the forms so found, but a film with no such start may have missed as much. With hydrogen on the faces, the levels depend on which of several nearly tied arrangements is lowest. In 33 of our first 94 watered films with several forms, those within 0.1 eV of each other differed by over 0.5 eV in the vacuum's step, and by up to 1.9 eV, or 30% of an ionisation energy. One-shot gaps are wider than self-consistent ones by 10% in TiO2, 32% in CeO2, and within 5% of them in our other compounds that had both."}, {"for": ["2 × (O replaced by 2 F) on each face"], "about": "Single points, in VASP unless another code is named, on r²SCAN+rVV10 structures that the learned potential PET-MAD searched, at 0 K with static nuclei. One-shot HSE06 is HSE06's energy and levels on r²SCAN+rVV10's orbitals, without self-consistency. The crystals' ionisation energies in HSE06, one-shot or self-consistent, against 9 from photoemission on oxides and GaN: 7% off on average (our mark is 10%), and 3 are too large in size; the changes between them are 71% off (mark 50%), and 24 of 27 go the right way. This missed our marks. A search with twice the effort, from another seed, found a lower form, by over 0.02 J/m², in 3 of 34 films with an ending or moved ions that keep their phase. The largest gain was 0.09 J/m², or 8% of their mean surface energy. The records give the forms so found, but a film with no such start may have missed as much. One-shot gaps are wider than self-consistent ones by 10% in TiO2, 32% in CeO2, and within 5% of them in our other compounds that had both."}], "members": [{"member": "bare", "note": "It has left its phase, as it was cut.", "r²SCAN+rVV10": 4.13, "one-shot HSE06": 5.34, "HSE06": 5.22}, {"member": "2 × (H2O taken up) on each face", "note": "A film that we count as having left this phase is 0.18 J/m² lower in r²SCAN+rVV10. Its faces have over 11 μC/cm² of uncancelled charge. Any faces with which it leaves its phase are passed over, so its faces needn't be those that it has at other thicknesses.", "r²SCAN+rVV10": 3.76, "one-shot HSE06": 4.79, "HSE06": 4.47}, {"member": "2 × (O replaced by 2 F) on each face", "note": "It has left its phase, as it was cut.", "r²SCAN+rVV10": 4.59, "one-shot HSE06": 5.82, "HSE06": 5.73}], "agreement": {"margin": 0.05, "all methods": {"on_each_member's_sign": {"agree": 3, "disagree": 0}, "on_each_pair's_order": {"agree": 3, "disagree": 0}}, "one-shot HSE06 against r²SCAN+rVV10": {"on_each_member's_sign": {"agree": 3, "disagree": 0}, "on_each_pair's_order": {"agree": 3, "disagree": 0}, "mean_difference": 1.16, "mean_absolute_difference_as_percent_of_the_mean_size": 27.8, "mean_absolute_difference_in_changes_between_members_as_percent_of_their_mean_size": 24.1}, "HSE06 against r²SCAN+rVV10": {"on_each_member's_sign": {"agree": 3, "disagree": 0}, "on_each_pair's_order": {"agree": 3, "disagree": 0}, "mean_difference": 0.98, "mean_absolute_difference_as_percent_of_the_mean_size": 23.6, "mean_absolute_difference_in_changes_between_members_as_percent_of_their_mean_size": 51.8}}}, {"quantity": "the vacuum's level beside the polarisation's negative face, over that beside its positive one, in eV", "methods_and_checks": [{"for": ["bare"], "about": "Single points, in VASP unless another code is named, on r²SCAN+rVV10 structures that the learned potential PET-MAD searched, at 0 K with static nuclei. One-shot HSE06 is HSE06's energy and levels on r²SCAN+rVV10's orbitals, without self-consistency. It hasn't been checked against measurements. A search with twice the effort, from another seed, found a lower form, by over 0.02 J/m², in 0 of 40 bare films that keep their phase. The largest gain was 0.00 J/m², or 0% of their mean surface energy. The records give the forms so found, but a film with no such start may have missed as much."}, {"for": ["2 × (H2O taken up) on each face"], "about": "Single points, in VASP unless another code is named, on r²SCAN+rVV10 structures that the learned potential PET-MAD searched, at 0 K with static nuclei. One-shot HSE06 is HSE06's energy and levels on r²SCAN+rVV10's orbitals, without self-consistency. It hasn't been checked against measurements. A search with twice the effort, from another seed, found a lower form, by over 0.02 J/m², in 3 of 34 films with an ending or moved ions that keep their phase. The largest gain was 0.09 J/m², or 8% of their mean surface energy. The records give the forms so found, but a film with no such start may have missed as much. With hydrogen on the faces, the levels depend on which of several nearly tied arrangements is lowest. In 33 of our first 94 watered films with several forms, those within 0.1 eV of each other differed by over 0.5 eV in the vacuum's step, and by up to 1.9 eV, or 30% of an ionisation energy."}, {"for": ["2 × (O replaced by 2 F) on each face"], "about": "Single points, in VASP unless another code is named, on r²SCAN+rVV10 structures that the learned potential PET-MAD searched, at 0 K with static nuclei. One-shot HSE06 is HSE06's energy and levels on r²SCAN+rVV10's orbitals, without self-consistency. It hasn't been checked against measurements. A search with twice the effort, from another seed, found a lower form, by over 0.02 J/m², in 3 of 34 films with an ending or moved ions that keep their phase. The largest gain was 0.09 J/m², or 8% of their mean surface energy. The records give the forms so found, but a film with no such start may have missed as much."}], "members": [{"member": "bare", "note": "It has left its phase, as it was cut.", "r²SCAN+rVV10": 0.0, "r²SCAN": 0.0, "PBEsol": 0.0, "LDA": 0.0}, {"member": "2 × (H2O taken up) on each face", "note": "A film that we count as having left this phase is 0.18 J/m² lower in r²SCAN+rVV10. Its faces have over 11 μC/cm² of uncancelled charge. Any faces with which it leaves its phase are passed over, so its faces needn't be those that it has at other thicknesses.", "r²SCAN+rVV10": 0.57, "r²SCAN": 0.57, "PBEsol": 0.44, "LDA": 0.46}, {"member": "2 × (O replaced by 2 F) on each face", "note": "It has left its phase, as it was cut.", "r²SCAN+rVV10": 0.0, "r²SCAN": 0.0, "PBEsol": 0.0, "LDA": 0.0}], "agreement": {"margin": 0.05, "all methods": {"on_each_member's_sign": {"agree": 1, "disagree": 0, "too_close_to_tell": 2}, "on_each_pair's_order": {"agree": 2, "disagree": 0, "too_close_to_tell": 1}}, "r²SCAN against r²SCAN+rVV10": {"on_each_member's_sign": {"agree": 1, "disagree": 0, "too_close_to_tell": 2}, "on_each_pair's_order": {"agree": 2, "disagree": 0, "too_close_to_tell": 1}, "mean_difference": 0.0, "mean_absolute_difference_as_percent_of_the_mean_size": 0.0, "mean_absolute_difference_in_changes_between_members_as_percent_of_their_mean_size": 0.0}, "PBEsol against r²SCAN+rVV10": {"on_each_member's_sign": {"agree": 1, "disagree": 0, "too_close_to_tell": 2}, "on_each_pair's_order": {"agree": 2, "disagree": 0, "too_close_to_tell": 1}, "mean_difference": -0.0433, "mean_absolute_difference_as_percent_of_the_mean_size": 22.8, "mean_absolute_difference_in_changes_between_members_as_percent_of_their_mean_size": 22.8}, "LDA against r²SCAN+rVV10": {"on_each_member's_sign": {"agree": 1, "disagree": 0, "too_close_to_tell": 2}, "on_each_pair's_order": {"agree": 2, "disagree": 0, "too_close_to_tell": 1}, "mean_difference": -0.0367, "mean_absolute_difference_as_percent_of_the_mean_size": 19.3, "mean_absolute_difference_in_changes_between_members_as_percent_of_their_mean_size": 19.3}}}]}